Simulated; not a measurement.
{"formula": "Cs3Er2Br9", "space_group": "R-3c", "property": "relaxed structure and formation energy", "method": {"name": "r²SCAN+rVV10", "program": "our DFT code", "known_error": "On compounds with a large volume per atom in our tests, it missed measured formation enthalpies by 0.06 eV per atom and volumes by 1.7% on average. Its competing phases and elements may have used one too. Put on one zero, their energies agreed within 0.13 meV per atom in nine of ten, but about one magnetic run in fifty ended in another state."}, "notes": ["A learned potential took the relaxation's first steps, and DFT finished it. No distortion of lower symmetry was looked for, except any that an order of spins or orbitals brings, so the crystal may be unstable against one.", "The hull is built from a list of measured and predicted phases of these elements, in the same method. Most of those were relaxed by a learned potential and then loosely by DFT, which in a few left the potential's cell as it was.", "A label such as Br1 counts that element's sites, in the structure's order.", "Er is calculated as trivalent, with its 4f electrons held in the core, so their moment and levels are left out. Its PAW file is pslibrary's, regenerated with an added f projector that was set by agreement with VASP.", "Holding 4f in the core leaves false steps in formation energy from one lanthanide to the next. The energy above the hull mostly cancels these steps. A frozen 4f shell overstates the lanthanides' contraction. In our r²SCAN tests against measured cells, insulators' volumes were typically 2% too large with Pr or Nd and 1 to 2% too small with Dy to Tm, against 0.5% too large with Y, La or Lu.", "The gap in r²SCAN+rVV10 is usually too narrow, but the 4f levels that are left out, above all Pr's and Tb's, can really lie inside a wide gap, and make the real one narrower still."], "caution": "Some of these results are doubtful; see the notes after them.", "structure": {"cell": {"a": 13.442, "c": 19.081}, "sites": [["Cs", "18e", 0.3384, 0, 0.25], ["Er", "12c", 0, 0, 0.1501], ["Br", "18e", 0.8413, 0, 0.25], ["Br", "36f", 0.0058, 0.1786, 0.415]], "relaxed_in": "r²SCAN+rVV10", "before_relaxation": {"source": "a measured one from the Crystallography Open Database", "space_group": "R-3c", "cell": {"a": 13.44, "c": 19.07}, "sites": [["Cs", "18e", 0.339, 0, 0.25], ["Er", "12c", 0, 0, 0.149], ["Br", "18e", 0.8412, 0, 0.25], ["Br", "36f", 0.0054, 0.1791, 0.4144]]}}, "values": {"formation_energy_eV_per_atom": -2.173, "energy_above_hull_meV_per_atom": 0, "band_gap_eV": 4.54, "gap_is_direct": true, "least_direct_gap_eV": 4.54, "density_g_per_cm3": 4.85, "volume_Å3_per_atom": 35.54, "magnetic_order_without_4f_moments": "none", "dimensions_of_bonding": 3, "is_polar": false, "nearest_neighbours_Å": {"Er–Br": 2.67, "Cs–Br": 3.82}, "neighbours": {"Cs": "12 Br at 3.82 to 3.94 Å [CsBr₁₂ anticuboctahedron]", "Er": "6 Br (3 at 2.67 and 3 at 2.86 Å) [ErBr₆ octahedron, angles 80 to 100°]", "Br1": "2 Er at 2.86 Å (84° apart) and 4 Cs (2 at 3.93 and 2 at 3.94 Å)", "Br2": "1 Er at 2.67 Å and 4 Cs (1 at 3.82, 2 at 3.83 and 1 at 3.89 Å)"}, "shortest_distances_of_other_pairs_Å": {"Er–Er": 3.81}, "lowest_mixture_of_other_formulas": [{"formula": "Cs3ErBr6", "space_group": "C2/c", "share_of_atoms": 0.571, "formation_energy_eV_per_atom": -2.152, "structure_is_by_analogy": true}, {"formula": "CsEr2Br7", "space_group": "Pnma", "share_of_atoms": 0.429, "formation_energy_eV_per_atom": -2.145, "structure_is_by_analogy": true}], "energy_above_that_mixture_meV_per_atom": -24}, "measured": ["Measured at an unlisted temperature: a = 13.440 Å and c = 19.070 Å (Dönni et al., Journal of Solid State Chemistry 81, 278, 1989; COD 1529812). The relaxed volume is 0.1% larger. In the measured cell, the relaxed fractional coordinates put every atom within 0.03 Å of its measured place.", "Measured: volume 35.51 Å³/atom (diffraction)."], "notes_on_the_results": {"notes": ["Through its 6 Br, Er shares a face with 1 Er. That count leaves out Cs.", "The formation energy is relative to bcc Cs, hcp Er (taken without spin, though weak 5d moments would lower that metal by about 20 meV per atom in r²SCAN with 4f frozen) and solid Br₂.", "Learned potentials relaxed some other structures of this formula and put them higher, and DFT didn't calculate them, so one may still be lower.", "No moments survive from a start with parallel spins.", "The band gap is direct, at Γ."]}, "run_times": {"relaxation_and_ground_state": ["The learned potential PET-OMat, first guess at the structure, which DFT may not use (28 atoms): 12 s on 4 vCPUs (AMD EPYC).", "Our DFT code, r²SCAN+rVV10 single point (28 atoms, 3×3×3 k-mesh, spin-polarised): 16 s on 16 vCPUs (AMD EPYC).", "Our DFT code, r²SCAN+rVV10 relaxation, 2 runs (28 atoms): 15 s (50 k-points, 2 steps) and 20 s (3×3×3 k-mesh, 7 steps) on 16 vCPUs (AMD EPYC).", "Our DFT code, r²SCAN+rVV10 single point with band energies, 2 runs (28 atoms, 3×3×3 k-mesh): 11 s (bands at 3 k-points) and 22 s (bands at 24 k-points) on 16 vCPUs (AMD EPYC).", "Together these used 23 vCPU-minutes."]}}